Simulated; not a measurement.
{"formula": "La3SnO", "space_group": "C2/m", "property": "relaxed structure and formation energy", "method": {"name": "r²SCAN+rVV10", "program": "dft"}, "notes": ["A learned potential took the relaxation's first steps, and DFT finished it. No distortion of lower symmetry was looked for, except any that an order of spins or orbitals brings, so the crystal may be unstable against one.", "The values with spin–orbit coupling rest on a further run, with no atom moved. All the others leave it out.", "The hull is built from a list of measured and predicted phases of these elements, in the same method. Most of those were relaxed by a learned potential and then loosely by DFT, which in a few left the potential's cell as it was.", "The states at the Fermi level are averaged over about 0.1 eV.", "A label such as La1 counts that element's sites, in the structure's order.", "The formation energy is relative to double hcp La, grey Sn and O₂ molecules."], "values": {"formation_energy_eV_per_atom": -1.657, "energy_above_hull_meV_per_atom": 67, "cohesive_energy_eV_per_atom": 5.46, "band_gap_eV": 0.0, "states_at_fermi_level_per_eV_per_atom": 0.59, "unenhanced_sommerfeld_coefficient_mJ_per_K2_per_mol_of_atoms": 1.38, "density_g_per_cm3": 6.62, "volume_Å3_per_atom": 27.66, "magnetic_order": "none", "formation_energy_with_spin_orbit_eV_per_atom": -1.658, "band_gap_with_spin_orbit_eV": 0.0, "states_at_fermi_level_with_spin_orbit_per_eV_per_atom": 0.59, "dimensions_of_bonding": 3, "is_polar": false, "nearest_neighbours_Å": {"La–O": 2.39, "La–Sn": 3.4}, "neighbours": {"La1": "2 O at 2.39 Å (180° apart), 4 Sn at 3.42 Å and 8 La (4 at 3.67, 2 at 4.02 and 2 at 4.03 Å)", "La2": "4 Sn at 3.41 Å and 8 La (4 at 3.64, 2 at 4.05 and 2 at 4.11 Å)", "La3": "1 O at 2.45 Å, 2 Sn at 3.40 and 3.47 Å and 8 La at 3.48 to 4.11 Å", "La4": "3 O (1 at 2.40 and 2 at 2.57 Å), 2 Sn at 3.43 and 3.52 Å and 8 La at 3.45 to 4.05 Å", "Sn": "8 La at 3.40 to 3.52 Å [4 more La at 4.17 to 4.28 Å]", "O": "5 La at 2.39 to 2.57 Å"}, "lowest_mixture_of_other_formulas": [{"formula": "La5Sn3O", "space_group": "I4/mcm", "share_of_atoms": 0.36, "formation_energy_eV_per_atom": -1.453, "structure_is_by_analogy": true}, {"formula": "LaO", "space_group": "Fm-3m", "share_of_atoms": 0.32, "formation_energy_eV_per_atom": -3.13, "structure_is_from": "the Materials Project"}, {"formula": "La3Sn", "space_group": "Pm-3m", "share_of_atoms": 0.32, "formation_energy_eV_per_atom": -0.581, "structure_is_from": "the Materials Project"}], "energy_above_that_mixture_meV_per_atom": 54}, "structure": {"cell": {"a": 12.782, "b": 5.12, "c": 9.049, "beta": 110.89}, "sites": [["La", "2a", 0, 0, 0], ["La", "2c", 0, 0, 0.5], ["La", "4i", 0.2833, 0, 0.3856], ["La", "4i", 0.2798, 0, 0.893], ["Sn", "4i", 0.4923, 0, 0.7453], ["O", "4i", 0.2, 0, 0.0962]], "relaxed_in": "r²SCAN+rVV10", "before_relaxation": {"source": "a calculated one from the Alexandria database", "space_group": "C2/m", "cell": {"a": 12.868, "b": 5.179, "c": 9.059, "beta": 110.82}, "sites": [["La", "2a", 0, 0, 0], ["La", "2c", 0, 0, 0.5], ["La", "4i", 0.2817, 0, 0.3817], ["La", "4i", 0.2826, 0, 0.8966], ["Sn", "4i", 0.4905, 0, 0.7427], ["O", "4i", 0.1997, 0, 0.0953]]}}, "notes_on_the_results": {"notes": ["Through its 2 O, La1 shares corners with 8 La (La–O–La 95 to 114°). Through its 1 O, La3 shares corners with 4 La (La–O–La 88 to 133°). Through its 3 O, La4 shares edges with 2 La, and corners with 8 La (La–O–La 88 to 169°). That count leaves out Sn.", "The crystal lies 67 meV per atom above another structure of this formula, one from Alexandria in space group Pm-3m. That structure has a formation energy of −1.724 eV per atom and 25.6 Å³ per atom, and is listed with 5 atoms in its primitive cell. On its own mesh of k-points, that structure's gap is zero in r²SCAN+rVV10.", "No lower state came from starting with parallel or opposed spins."], "on_the_method": {"known_error": "On compounds with a large volume per atom in our tests, it missed measured formation enthalpies by 0.06 eV per atom and volumes by 1.7% on average. Its competing phases and elements may have used any of our builds. Put on one zero, their energies agreed within 0.13 meV per atom in nine of ten, but about one magnetic run in fifty ended in another state."}}, "run_times": {"relaxation_and_ground_state": ["The learned potential PET-MAD, first guess at the structure, which DFT may not use (10 atoms): 11 s on 4 vCPUs (Intel Xeon).", "r²SCAN+rVV10 single point, 2 runs (10 atoms): 18 s (135 k-points, light settings) and 25 s (36 k-points, spin-polarised) on 4 vCPUs (AMD EPYC).", "r²SCAN+rVV10 single point, 11 runs: from 5 s (10 atoms, 162 k-points, light settings) to 29 s (10 atoms, 135 k-points, spin-polarised, light settings) on 16 vCPUs, summing to 3.0 min.", "r²SCAN+rVV10 relaxation (10 atoms, 144 k-points, 6 steps): 18 s on 16 vCPUs (AMD EPYC).", "r²SCAN+rVV10 single point with band energies (10 atoms, 200 k-points, bands at 239 k-points): 19 s on 16 vCPUs (AMD EPYC).", "r²SCAN+rVV10 single point with density of states (10 atoms, 72 k-points, 576-point k-mesh for the density of states): 12 s on 16 vCPUs (AMD EPYC).", "r²SCAN+rVV10+SOC single point with density of states (10 atoms, 72 k-points, 576-point k-mesh for the density of states): 49 s on 16 vCPUs (AMD EPYC).", "Together these used 77 vCPU-minutes."]}}